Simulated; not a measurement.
{"formula": "Cu2TiF8", "space_group": "C2/m", "property": "orbital make-up of the electronic states", "method": {"name": "r²SCAN+U+rVV10 (U = 3 eV on Cu and 1.4 eV on Ti), with Löwdin's projections of the states", "program": "our DFT code", "known_error": "In our tests on eleven compounds of Cr to Ni, VASP's U, which acts on other orbitals than our DFT code's, gave the d states 1 to 9 points more of the valence edge, in one made the lowest empty state another band's, and moved the d states' centre up by up to 0.4 eV and the anion's p down by up to 0.6 in the five where those were compared, while another choice of orbitals often changes a share by 10 to 60% of itself."}, "notes": ["Our DFT code projects the states on free atoms' orbitals, made orthogonal by Löwdin's method, and our own script averages over energy, so counts and shares are approximate.", "A shell's centre is the mean energy of the middle 80% of its filled states, over all its element's atoms, and its marks are the means around their 10% and 90% points. Its count includes its share of the bonds, so a formally empty shell has one too.", "What a shell has below the lowest energy that is counted, as in the 2s bands of N, O and F, is left out, so its count can be short.", "Energies are from the valence-band top, and states are counted down to −12 eV. A shell may have gaps between its marks, so its centre is a mean and needn't be a level. Weight in a distant band can pull a mark far out, and the centre too.", "The U lowers the filled states of the shell that it acts on and raises the empty ones, so these figures depend on its size.", "The shares of the highest filled and the lowest empty state are means over any states that are degenerate with them. Those within 0.3 eV can differ, since a flatter band nearby can outweigh that state.", "The rest of the states lies in shells that aren't named, such as most elements' outer s, or in no orbital, as between the atoms. Most metals' empty p shells aren't projected on, so their neighbours' counts and shares take in part of that weight.", "The remaining notes are on the crystal's structure and ground state.", "In our tests on five chlorides and bromides, the gap in r²SCAN with a U was up to 1.5 eV too narrow. We have tested no fluoride, whose gap may be several eV too narrow.", "r²SCAN+U+rVV10 can choose the wrong magnetic order, or give one to a crystal that really has none."], "caution": "The crystal's structure or ground state is in some doubt; see the notes after the results.", "values": {"filled_shells": {"Cu 3d": {"electrons_per_atom": 9.1, "centre_eV": -2.29, "lower_mark_eV": -4.7, "upper_mark_eV": -0.4}, "Ti 3d": {"electrons_per_atom": 1.7, "centre_eV": -3.94, "lower_mark_eV": -5.3, "upper_mark_eV": -2.2}, "F 2p": {"electrons_per_atom": 5.6, "centre_eV": -2.66, "lower_mark_eV": -4.7, "upper_mark_eV": -0.7}}, "shares_within_0.3_eV_of_the_valence_band_top_percent": {"F 2p": 55, "Cu 3d": 43, "the rest": 2}, "shares_within_0.3_eV_of_the_conduction_band_bottom_percent": {"Cu 3d": 72, "F 2p": 16, "Ti 3d": 8, "the rest": 4}, "shares_of_the_highest_filled_state_percent": {"F 2p": 63, "Cu 3d": 36, "the rest": 1}, "shares_of_the_lowest_empty_state_percent": {"Cu 3d": 73, "F 2p": 14, "Ti 3d": 9, "the rest": 5}}, "structure": {"cell": {"a": 7.968, "b": 7.014, "c": 4.76, "beta": 103.31}, "sites": [["Cu", "4i", 0.3247, 0, 0.5327], ["Ti", "2a", 0, 0, 0], ["F", "4i", 0.1693, 0, 0.7836], ["F", "4i", 0.441, 0, 0.2384], ["F", "8j", 0.1295, 0.1781, 0.255]], "relaxed_in": "r²SCAN+U+rVV10 (U = 3 eV on Cu and 1.4 eV on Ti)", "starting_structure": "a calculated one from the Alexandria database"}, "ground_state": {"method": "r²SCAN+U+rVV10", "program": "our DFT code", "energy_above_hull_meV_per_atom": 85, "magnetic_order": "antiferromagnetic"}, "notes_on_the_results": {"notes": ["The remaining notes are on the crystal's structure and ground state.", "The electrons with a U may settle in several states, and this is the lowest that a search found in this cell."]}, "run_times": {"this_property": ["Our DFT code, r²SCAN+U+rVV10 single point with density of states (22 atoms, 75 k-points, 726-point k-mesh for the density of states, spin-polarised): 43 s on 16 vCPUs (AMD EPYC)."]}}